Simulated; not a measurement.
{"formula": "SrAg3F12", "space_group": "R-3c", "property": "plasma frequency and Fermi velocity", "method": {"name": "r²SCAN", "program": "The DFT code and BoltzTraP2 26.3.1", "known_error": "In our tests on 28 metals, its plasma frequencies missed the measured ones by 13% in the median and were mostly too high, most of all in the magnets Fe and FeSn, at 1.7 and 2.6 times the measured."}, "notes": ["BoltzTraP2 interpolated the bands from 462 irreducible k-points. The sums over the Fermi surface are at 300 K, without spin–orbit coupling. The plasma frequency is Drude's, unscreened. All electrons are taken to have one mean free path λ, which isn't calculated. Correlations that make electrons heavier are left out.", "These are the figures of the magnetic order that is given, and can change much with that order.", "The remaining notes are on the crystal's structure and ground state.", "Without a U, r²SCAN can turn an insulating oxide or halide with moments into a metal.", "r²SCAN can give a metal moments that are too large, or that the real one lacks, and can choose the wrong order."], "caution": "The crystal's structure or ground state is in some doubt; see the notes after the results.", "values": {"plasma_frequency_eV": 0.53, "rms_fermi_velocity_1e5_m_per_s": 0.52, "resistivity_times_mean_free_path_1e-16_ohm_m2": 99.3, "lowest_plasma_frequency_eV": 0.28, "highest_plasma_frequency_eV": 0.84, "resistivity_times_mean_free_path_along_best_axis_1e-16_ohm_m2": 42.6, "resistivity_times_mean_free_path_along_worst_axis_1e-16_ohm_m2": 296, "spin_polarisation_of_current_percent": -100}, "structure": {"cell": {"a": 10.175, "c": 14.577}, "sites": [["Ag", "18e", 0.3598, 0, 0.25], ["Sr", "6a", 0, 0, 0.25], ["F", "36f", 0.0379, 0.5179, 0.4181], ["F", "36f", 0.0807, 0.1794, 0.5906]], "relaxed_in": "r²SCAN", "starting_structure": "a calculated one from the Alexandria database"}, "ground_state": {"method": "r²SCAN", "program": "dft", "energy_above_hull_meV_per_atom": 58, "magnetic_order": "ferromagnetic", "kind_of_order_is_decided_in_this_method": false}, "notes_on_the_results": {"notes": ["The plasma frequency is 0.28 eV in the ab plane and 0.84 along c, with a root mean square of 0.53.", "The resistivity times λ is 296 × 10⁻¹⁶ Ω m² in the ab plane and 42.6 along c, with a harmonic mean of 99.3.", "The mean plasma frequency is 0.01 eV for the majority spin and 0.53 eV for the minority spin, which add in squares. In these sums the two spins have 0.00 and 0.56 states per eV and atom. With one relaxation time, the current's spin polarisation is 100%, in favour of the minority spin.", "The remaining notes are on the crystal's structure and ground state.", "The crystal's relaxation began in space group R3c with 32 atoms in the primitive cell, and ended within 0.03 Å of the higher symmetry of space group R-3c.", "The magnetic order is undecided, since a rougher run with opposed spins, which are slight within the atomic spheres, ended near or below parallel spins and wasn't followed up.", "The ground state's Fermi level lies less than 0.1 eV below a gap of about 2.0 eV, with 2 holes between them for every 32 atoms."]}, "run_times": {"this_property": ["r²SCAN single point with band energies, 11 runs (32 atoms, 200 k-points, spin-polarised): from 63 s (bands at 28 k-points) to 3.5 min (bands at 231 k-points) on 16 vCPUs (AMD EPYC), summing to 28 min.", "BoltzTraP2, band interpolation and Boltzmann transport, 4 runs (32 atoms): from 6 s (28 bands, 28 irreducible k-points) to 10 s (29 bands, 462 irreducible k-points) on 4 vCPUs (AMD EPYC), summing to 28 s.", "Together these used 7.4 vCPU-hours."]}}